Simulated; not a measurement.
{"formula": "SrSc2O4", "space_group": "Pnma", "property": "surface energy and band edges", "of": {"face": "(1 0 0)", "termination": "Sr, with O at 0.36 Å beneath it as cut"}, "method": {"name": "r²SCAN on a slab, with HSE06 for the band edges that are marked so", "program": "our DFT code", "known_error": "In our tests on ten faces, ionisation energies were on average 0.4 eV off in HSE06 and 0.8 in r²SCAN, and up to 1.1 and 1.7 too low (MgO), and seven faces' affinities 0.3 and 0.4 eV off on average, and up to 0.9 and 1.2; the surface energy is untested."}, "notes": ["The band edges are the crystal's own, and leave out the face's states in the gap.", "The cut parts a slightly buckled plane of atoms, and a face that ends in the whole plane can have very different values.", "The cut breaks 16.7 Sr–O (2.53 to 2.70 Å) and 5.6 Sc–O (2.16 Å) bonds per nm², for the two new faces together.", "The slab is bare and stoichiometric. A learned potential (PET-OMat) chose its cut and starting positions, from which r²SCAN relaxed it, with its middle held. A reconstruction may have been missed.", "The remaining notes are on the crystal's structure and ground state.", "The gap in r²SCAN is typically 20 to 30% too narrow, by our tests."], "caution": "Some of these results are doubtful; see the notes after them.", "structure": {"cell": {"a": 9.696, "b": 3.186, "c": 11.295}, "sites": [["Sr", "4c", 0.2447, 0.25, 0.1537], ["Sc", "4c", 0.0697, 0.25, 0.39], ["Sc", "4c", 0.0787, 0.25, 0.8939], ["O", "4c", 0.0745, 0.25, 0.5737], ["O", "4c", 0.2925, 0.25, 0.8403], ["O", "4c", 0.3835, 0.25, 0.5205], ["O", "4c", 0.4782, 0.25, 0.2834]], "relaxed_in": "r²SCAN", "starting_structure": "a calculated one from the Alexandria database", "slab": {"atoms": 84, "thickness_A": 29.1, "surface_cell": {"a": 3.19, "b": 11.29, "gamma": 90.0}}}, "values": {"surface_energy_J_per_m2": 1.36, "ionisation_energy_eV": 4.26, "electron_affinity_eV": 0.25, "ionisation_energy_hse06_eV": 4.91, "electron_affinity_hse06_eV": -0.24, "gap_at_face_eV": 3.05, "empty_surface_states_below_conduction_bottom_eV": 0.96, "tensile_surface_stress_averaged_over_directions_N_per_m": -0.5, "outer_atoms_move_out_from_slab_middle_A": {"Sr": -0.19}}, "ground_state": {"method": "r²SCAN", "program": "our DFT code", "energy_above_hull_meV_per_atom": 0, "magnetic_order": "none"}, "notes_on_the_results": {"notes": ["The lowest of the face's empty states lies only 1.21 eV under the vacuum level, and so may reach well outside the face.", "The remaining notes are on the crystal's structure and ground state.", "Only estimates put some other structures of this formula higher, so one may still be lower. They rest partly on a stored DFT result in ABINIT's r²SCAN, shifted by a fit to the scale of our DFT code's r²SCAN, and partly on a structure that a learned potential relaxed, and DFT didn't."]}, "run_times": {"this_property": ["The learned potential PET-OMat, first guess at the structure, which DFT may not use (28 atoms): 12 s on 4 vCPUs (AMD EPYC).", "The learned potential PET-OMat, screening and relaxations of candidate slabs, 4 runs: from 2.1 min (at most 128 atoms, 1 face) to 11 min (at most 128 atoms, 13 faces) on 16 vCPUs (AMD EPYC), summing to 20 min.", "Our DFT code, r²SCAN relaxation in a fixed cell, 6 runs (12 k-points, cell with vacuum): from 17 s (28 atoms, 5 steps) to 84 s (84 atoms, 5 steps) on 16 vCPUs (AMD EPYC), summing to 4.8 min.", "Our DFT code, r²SCAN single point, 7 runs: from 19 s (28 atoms, 42 k-points) to 51 s (56 atoms, 8 k-points, cell with vacuum) on 4 vCPUs (AMD EPYC), summing to 3.6 min.", "Our DFT code, r²SCAN single point, 6 runs (cell with vacuum): from 23 s (56 atoms, 14 k-points) to 80 s (84 atoms, 14 k-points) on 16 vCPUs (AMD EPYC), summing to 4.5 min.", "Our DFT code, r²SCAN single point with band energies, 3 runs (bands at 23 k-points, cell with vacuum): from 58 s (56 atoms, 21 k-points) to 2.6 min (84 atoms, 14 k-points) on 16 vCPUs (AMD EPYC), summing to 5.5 min.", "Our DFT code, r²SCAN single point with band energies (28 atoms, 24 k-points, bands at 1 k-point): 14 s on 4 vCPUs (AMD EPYC).", "Our DFT code, HSE06 single point with band energies (28 atoms, 24 k-points, bands at 1 k-point): 21 s on 16 vCPUs (AMD EPYC).", "Our DFT code, HSE06 single point, 3 runs (cell with vacuum): from 45 s (28 atoms, 8 k-points) to 2.2 min (56 atoms, 8 k-points) on 16 vCPUs (AMD EPYC), summing to 4.2 min.", "Together these used 11 vCPU-hours.", "These runs were for 3 cuts of its faces together."]}}